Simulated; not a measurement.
{"material": "amorphous SiSnO₄ on 4H-SiC", "family": "amorphous insulators on GaN and silicon carbide", "design": {"channel": "4H-SiC", "host": "Si", "guest": "Sn", "share": 0.5, "nitrogen": 0}, "what": "one periodic stack of amorphous SiSnO₄ and 4H-SiC(0001), with two interfaces", "formula": "Sn18C120H24O84Si138", "method": "Quenched from the melt with the learned potential PET-MAD, and partly relaxed in r²SCAN with the channel's inner planes held. The barriers use this stack's line-up, HSE06 edges for the channel, and dielectric-dependent PBE0 edges for the vibrating glass. The channel is two mirrored halves, whose backs are capped with hydrogen and face each other across a gap.", "check_against_measurements": {"summary": "Barriers for holes were compared with 18 photoemission values from three groups, mostly of simple oxides on GaN. A change of insulator within one group's values was 0.63 eV off, against 1.03 eV for predicting no change, but among the metal oxides alone it was hardly better than predicting no change. Barriers for electrons failed the same check (1.6 eV off, no better than no change), and oxynitrides, the interface's own dipole and the other properties are unchecked.", "properties": {"barrier for holes": {"bar": "missed, with an error in a change of 0.63 eV, where 0.5 was allowed and predicting no change gives 1.03", "least_change_taken_as_resolved": "0.65 eV"}}, "failed": {"barrier for electrons": "an error in a change of 1.63 eV, against a bar of 0.50 and 1.60 for predicting no change"}}, "known_limit": "Against 12 measured cases on GaN and SiC, ten of this method's conduction edges were within about 0.8 eV, as often high as low. MgO's was about 3 eV too low, and that of an oxide of Al and Ti 1.5 eV too high. So a change in the barrier for electrons between insulators was no better than predicting none.", "caveats": ["By our own rule, a cell is partly crystallised if its cations' strongest Bragg peak is over half a perfect crystal's. Glassy ones have 0.15 to 0.4 of it, and some lie between.", "The hybrid's gaps of these glasses can miss those of real films by about 2 eV either way. Silica's is 9.9 eV against a measured 8.9 (Afanas'ev and Stesmans, 2000), and MgO's barriers on GaN are 2.3 eV for holes and 0.1 for electrons, against a measured 1.2 and 2.8 (Supardan and colleagues, 2019)."], "against_photoemission": "This very pair wasn't compared. In the check's SiO₂ on 4H-SiC, the insulator's conduction edge over the channel's valence edge is 0.13 eV above one group's measured value, and the barrier for holes is 0.88 eV above one group's measured value. This design may miss by another amount.", "quench_ps": 13.8, "partly_crystallised": false, "strongest_bragg_peak_of_the_cations": 0.24, "barriers_ev": {"electrons": -0.854, "holes": 3.274}, "r2scan_gap_at_one_k_point_ev": 1.261, "largest_force_left_ev_angstrom": 0.338, "structure_from_learned_potential": {"lattice_angstrom": [[9.228, 5.328, 0.0], [-9.228, 5.328, 0.0], [0.0, 0.0, 46.904]], "sites_fractional": [["Si", 0.9878, 0.5002, 0.589], ["Si", 0.1725, 0.8385, 0.5855], ["Si", 0.0137, 0.0026, 0.5872], ["Si", 0.166, 0.3317, 0.5867], ["Si", 0.3369, 0.6672, 0.5851], ["Si", 0.3375, 0.1707, 0.5807], ["Si", 0.5027, 0.5052, 0.5833], ["Si", 0.6701, 0.8361, 0.5832], ["Si", 0.5011, 0.9998, 0.5822], ["Si", 0.6639, 0.3282, 0.5819], ["Si", 0.8313, 0.6657, 0.5847], ["Si", 0.8299, 0.1664, 0.5858], ["C", 0.1647, 0.6651, 0.5744], ["C", 0.3349, 0.0005, 0.5692], ["C", 0.1674, 0.1694, 0.5704], ["C", 0.3308, 0.4981, 0.5713], ["C", 0.5006, 0.8328, 0.5699], ["C", 0.5028, 0.3387, 0.5698], ["C", 0.6694, 0.6698, 0.5697], ["C", 0.8417, 0.0037, 0.5734], ["C", 0.6681, 0.1647, 0.5687], ["C", 0.8305, 0.4994, 0.5707], ["C", 0.0021, 0.833, 0.572], ["C", 0.9988, 0.3363, 0.5742], ["Si", 0.1656, 0.6659, 0.5321], ["Si", 0.3332, 0.9994, 0.5299], ["Si", 0.1657, 0.1671, 0.5306], ["Si", 0.3322, 0.4991, 0.531], ["Si", 0.4998, 0.8329, 0.5303], ["Si", 0.5007, 0.3348, 0.53], ["Si", 0.6674, 0.6672, 0.5302], ["Si", 0.8356, 0.0011, 0.5316], ["Si", 0.6673, 0.1662, 0.5297], ["Si", 0.8335, 0.5001, 0.5308], ["Si", 0.0003, 0.8336, 0.5314], ["Si", 0.9997, 0.3345, 0.5322], ["C", 0.1667, 0.5, 0.5173], ["C", 0.3333, 0.8333, 0.5173], ["C", 0.1667, 1.0, 0.5173], ["C", 0.3333, 0.3333, 0.5173], ["C", 0.5, 0.6667, 0.5173], ["C", 0.5, 0.1667, 0.5173], ["C", 0.6667, 0.5, 0.5173], ["C", 0.8333, 0.8333, 0.5173], ["C", 0.6667, 1.0, 0.5173], ["C", 0.8333, 0.3333, 0.5173], ["C", 0.0, 0.6667, 0.5173], ["C", 0.0, 0.1667, 0.5173], ["Si", 0.1667, 0.5, 0.4769], ["Si", 0.3333, 0.8333, 0.4769], ["Si", 0.1667, 1.0, 0.4769], ["Si", 0.3333, 0.3333, 0.4769], ["Si", 0.5, 0.6667, 0.4769], ["Si", 0.5, 0.1667, 0.4769], ["Si", 0.6667, 0.5, 0.4769], ["Si", 0.8333, 0.8333, 0.4769], ["Si", 0.6667, 1.0, 0.4769], ["Si", 0.8333, 0.3333, 0.4769], ["Si", 0.0, 0.6667, 0.4769], ["Si", 0.0, 0.1667, 0.4769], ["C", 0.1667, 0.6667, 0.4635], ["C", 0.3333, 0.0, 0.4635], ["C", 0.1667, 0.1667, 0.4635], ["C", 0.3333, 0.5, 0.4635], ["C", 0.5, 0.8333, 0.4635], ["C", 0.5, 0.3333, 0.4635], ["C", 0.6667, 0.6667, 0.4635], ["C", 0.8333, 0.0, 0.4635], ["C", 0.6667, 0.1667, 0.4635], ["C", 0.8333, 0.5, 0.4635], ["C", 0.0, 0.8333, 0.4635], ["C", 0.0, 0.3333, 0.4635], ["Si", 0.1667, 0.6667, 0.4232], ["Si", 0.3333, 0.0, 0.4232], ["Si", 0.1667, 0.1667, 0.4232], ["Si", 0.3333, 0.5, 0.4232], ["Si", 0.5, 0.8333, 0.4232], ["Si", 0.5, 0.3333, 0.4232], ["Si", 0.6667, 0.6667, 0.4232], ["Si", 0.8333, 0.0, 0.4232], ["Si", 0.6667, 0.1667, 0.4232], ["Si", 0.8333, 0.5, 0.4232], ["Si", 0.0, 0.8333, 0.4232], ["Si", 0.0, 0.3333, 0.4232], ["C", 1.0, 0.5, 0.4099], ["C", 0.1667, 0.8333, 0.4099], ["C", 0.0, 0.0, 0.4099], ["C", 0.1667, 0.3333, 0.4099], ["C", 0.3333, 0.6667, 0.4099], ["C", 0.3333, 0.1667, 0.4099], ["C", 0.5, 0.5, 0.4099], ["C", 0.6667, 0.8333, 0.4099], ["C", 0.5, 1.0, 0.4099], ["C", 0.6667, 0.3333, 0.4099], ["C", 0.8333, 0.6667, 0.4099], ["C", 0.8333, 0.1667, 0.4099], ["Si", 1.0, 0.5, 0.3695], ["Si", 0.1667, 0.8333, 0.3695], ["Si", 0.0, 0.0, 0.3695], ["Si", 0.1667, 0.3333, 0.3695], ["Si", 0.3333, 0.6667, 0.3695], ["Si", 0.3333, 0.1667, 0.3695], ["Si", 0.5, 0.5, 0.3695], ["Si", 0.6667, 0.8333, 0.3695], ["Si", 0.5, 1.0, 0.3695], ["Si", 0.6667, 0.3333, 0.3695], ["Si", 0.8333, 0.6667, 0.3695], ["Si", 0.8333, 0.1667, 0.3695], ["C", 0.1667, 0.6667, 0.3561], ["C", 0.3333, 0.0, 0.3561], ["C", 0.1667, 0.1667, 0.3561], ["C", 0.3333, 0.5, 0.3561], ["C", 0.5, 0.8333, 0.3561], ["C", 0.5, 0.3333, 0.3561], ["C", 0.6667, 0.6667, 0.3561], ["C", 0.8333, 0.0, 0.3561], ["C", 0.6667, 0.1667, 0.3561], ["C", 0.8333, 0.5, 0.3561], ["C", 0.0, 0.8333, 0.3561], ["C", 0.0, 0.3333, 0.3561], ["H", 0.1667, 0.6667, 0.3333], ["H", 0.3333, 0.0, 0.3333], ["H", 0.1667, 0.1667, 0.3333], ["H", 0.3333, 0.5, 0.3333], ["H", 0.5, 0.8333, 0.3333], ["H", 0.5, 0.3333, 0.3333], ["H", 0.6667, 0.6667, 0.3333], ["H", 0.8333, 0.0, 0.3333], ["H", 0.6667, 0.1667, 0.3333], ["H", 0.8333, 0.5, 0.3333], ["H", 0.0, 0.8333, 0.3333], ["H", 0.0, 0.3333, 0.3333], ["Si", 0.9997, 0.4987, 0.0001], ["Si", 0.1664, 0.837, 0.0016], ["Si", 0.9981, 0.9986, 0.0009], ["Si", 0.1656, 0.3341, 0.0012], ["Si", 0.3289, 0.6637, 0.0007], ["Si", 0.3361, 0.1696, 0.9986], ["Si", 0.5, 0.5023, 0.999], ["Si", 0.669, 0.836, 0.9987], ["Si", 0.4947, 0.9929, 0.9986], ["Si", 0.663, 0.3311, 0.9988], ["Si", 0.8382, 0.6698, 0.9997], ["Si", 0.8336, 0.1649, 0.9998], ["C", 0.1651, 0.6676, 0.0139], ["C", 0.3347, 0.0025, 0.0134], ["C", 0.1667, 0.1666, 0.0125], ["C", 0.3338, 0.5005, 0.0138], ["C", 0.4984, 0.8294, 0.0127], ["C", 0.4997, 0.3359, 0.0131], ["C", 0.6684, 0.6679, 0.0121], ["C", 0.8331, 0.9995, 0.0139], ["C", 0.6637, 0.1632, 0.0121], ["C", 0.8324, 0.499, 0.0122], ["C", 0.9998, 0.8348, 0.0151], ["C", 0.9983, 0.3326, 0.0142], ["Si", 0.1664, 0.6668, 0.0539], ["Si", 0.3341, 0.001, 0.0534], ["Si", 0.1668, 0.1665, 0.0533], ["Si", 0.3339, 0.5003, 0.0538], ["Si", 0.4998, 0.8327, 0.0533], ["Si", 0.4999, 0.3338, 0.0532], ["Si", 0.667, 0.6669, 0.053], ["Si", 0.8331, 0.9997, 0.0537], ["Si", 0.6658, 0.1659, 0.0528], ["Si", 0.8331, 0.4997, 0.0531], ["Si", 0.9997, 0.8336, 0.0543], ["Si", 0.9993, 0.3331, 0.0539], ["C", 0.1667, 0.5, 0.067], ["C", 0.3333, 0.8333, 0.067], ["C", 0.1667, 1.0, 0.067], ["C", 0.3333, 0.3333, 0.067], ["C", 0.5, 0.6667, 0.067], ["C", 0.5, 0.1667, 0.067], ["C", 0.6667, 0.5, 0.067], ["C", 0.8333, 0.8333, 0.067], ["C", 0.6667, 1.0, 0.067], ["C", 0.8333, 0.3333, 0.067], ["C", 0.0, 0.6667, 0.067], ["C", 0.0, 0.1667, 0.067], ["Si", 0.1667, 0.5, 0.1074], ["Si", 0.3333, 0.8333, 0.1074], ["Si", 0.1667, 1.0, 0.1074], ["Si", 0.3333, 0.3333, 0.1074], ["Si", 0.5, 0.6667, 0.1074], ["Si", 0.5, 0.1667, 0.1074], ["Si", 0.6667, 0.5, 0.1074], ["Si", 0.8333, 0.8333, 0.1074], ["Si", 0.6667, 1.0, 0.1074], ["Si", 0.8333, 0.3333, 0.1074], ["Si", 0.0, 0.6667, 0.1074], ["Si", 0.0, 0.1667, 0.1074], ["C", 0.1667, 0.6667, 0.1208], ["C", 0.3333, 0.0, 0.1208], ["C", 0.1667, 0.1667, 0.1208], ["C", 0.3333, 0.5, 0.1208], ["C", 0.5, 0.8333, 0.1208], ["C", 0.5, 0.3333, 0.1208], ["C", 0.6667, 0.6667, 0.1208], ["C", 0.8333, 0.0, 0.1208], ["C", 0.6667, 0.1667, 0.1208], ["C", 0.8333, 0.5, 0.1208], ["C", 0.0, 0.8333, 0.1208], ["C", 0.0, 0.3333, 0.1208], ["Si", 0.1667, 0.6667, 0.1611], ["Si", 0.3333, 0.0, 0.1611], ["Si", 0.1667, 0.1667, 0.1611], ["Si", 0.3333, 0.5, 0.1611], ["Si", 0.5, 0.8333, 0.1611], ["Si", 0.5, 0.3333, 0.1611], ["Si", 0.6667, 0.6667, 0.1611], ["Si", 0.8333, 0.0, 0.1611], ["Si", 0.6667, 0.1667, 0.1611], ["Si", 0.8333, 0.5, 0.1611], ["Si", 0.0, 0.8333, 0.1611], ["Si", 0.0, 0.3333, 0.1611], ["C", 1.0, 0.5, 0.1744], ["C", 0.1667, 0.8333, 0.1744], ["C", 0.0, 0.0, 0.1744], ["C", 0.1667, 0.3333, 0.1744], ["C", 0.3333, 0.6667, 0.1744], ["C", 0.3333, 0.1667, 0.1744], ["C", 0.5, 0.5, 0.1744], ["C", 0.6667, 0.8333, 0.1744], ["C", 0.5, 1.0, 0.1744], ["C", 0.6667, 0.3333, 0.1744], ["C", 0.8333, 0.6667, 0.1744], ["C", 0.8333, 0.1667, 0.1744], ["Si", 1.0, 0.5, 0.2147], ["Si", 0.1667, 0.8333, 0.2147], ["Si", 0.0, 0.0, 0.2147], ["Si", 0.1667, 0.3333, 0.2147], ["Si", 0.3333, 0.6667, 0.2147], ["Si", 0.3333, 0.1667, 0.2147], ["Si", 0.5, 0.5, 0.2147], ["Si", 0.6667, 0.8333, 0.2147], ["Si", 0.5, 1.0, 0.2147], ["Si", 0.6667, 0.3333, 0.2147], ["Si", 0.8333, 0.6667, 0.2147], ["Si", 0.8333, 0.1667, 0.2147], ["C", 0.1667, 0.6667, 0.2282], ["C", 0.3333, 0.0, 0.2282], ["C", 0.1667, 0.1667, 0.2282], ["C", 0.3333, 0.5, 0.2282], ["C", 0.5, 0.8333, 0.2282], ["C", 0.5, 0.3333, 0.2282], ["C", 0.6667, 0.6667, 0.2282], ["C", 0.8333, 0.0, 0.2282], ["C", 0.6667, 0.1667, 0.2282], ["C", 0.8333, 0.5, 0.2282], ["C", 0.0, 0.8333, 0.2282], ["C", 0.0, 0.3333, 0.2282], ["H", 0.1667, 0.6667, 0.251], ["H", 0.3333, 0.0, 0.251], ["H", 0.1667, 0.1667, 0.251], ["H", 0.3333, 0.5, 0.251], ["H", 0.5, 0.8333, 0.251], ["H", 0.5, 0.3333, 0.251], ["H", 0.6667, 0.6667, 0.251], ["H", 0.8333, 0.0, 0.251], ["H", 0.6667, 0.1667, 0.251], ["H", 0.8333, 0.5, 0.251], ["H", 0.0, 0.8333, 0.251], ["H", 0.0, 0.3333, 0.251], ["O", 0.4897, 0.2597, 0.7727], ["O", 0.6494, 0.2967, 0.616], ["O", 0.7149, 0.4075, 0.8019], ["Sn", 0.8548, 0.6108, 0.7798], ["Si", 0.1562, 0.4873, 0.9516], ["Sn", 0.7991, 0.0128, 0.936], ["O", 0.6389, 0.552, 0.7714], ["O", 0.4598, 0.6667, 0.9207], ["Sn", 0.403, 0.3757, 0.867], ["O", 0.7986, 0.1624, 0.6205], ["O", 0.3099, 0.7391, 0.8304], ["O", 0.8363, 0.461, 0.7507], ["Si", 0.9978, 0.7498, 0.6967], ["Si", 0.5642, 0.4072, 0.7925], ["O", 0.8889, 0.5975, 0.8894], ["O", 0.3017, 0.6435, 0.965], ["O", 0.6149, 0.166, 0.6641], ["Sn", 0.4544, 0.9642, 0.784], ["O", 0.199, 0.1716, 0.7227], ["O", 0.3413, 0.178, 0.9641], ["O", 0.416, 0.3959, 0.9133], ["O", 0.4249, 0.2067, 0.8626], ["O", 0.9604, 0.6603, 0.6673], ["O", 0.8711, 0.6957, 0.9654], ["Si", 0.2208, 0.026, 0.6331], ["O", 0.6325, 0.1127, 0.7394], ["O", 0.1076, 0.8026, 0.8512], ["Si", 0.5131, 0.5591, 0.9303], ["Si", 0.1899, 0.3099, 0.6558], ["Si", 0.834, 0.8369, 0.7329], ["O", 0.8227, 0.6545, 0.6193], ["O", 0.0627, 0.0117, 0.6212], ["O", 0.6528, 0.1001, 0.7963], ["O", 0.5112, 0.5328, 0.6176], ["O", 0.1691, 0.3562, 0.9667], ["O", 0.8469, 0.162, 0.9656], ["Sn", 0.4251, 0.8302, 0.9315], ["Sn", 0.3911, 0.2935, 0.7381], ["Si", 0.5191, 0.6798, 0.631], ["O", 0.8792, 0.1979, 0.9068], ["O", 0.656, 0.331, 0.9645], ["O", 0.9909, 0.978, 0.9653], ["Sn", 0.0516, 0.338, 0.886], ["O", 0.7312, 0.884, 0.843], ["Si", 0.0116, 0.8424, 0.9523], ["O", 0.6519, 0.3654, 0.9051], ["O", 0.4023, 0.5734, 0.8515], ["O", 0.8147, 0.7074, 0.8165], ["O", 0.0204, 0.4969, 0.9654], ["O", 0.6326, 0.13, 0.8666], ["O", 0.599, 0.7535, 0.7979], ["O", 0.3538, 0.9851, 0.7503], ["O", 0.9, 0.8237, 0.7655], ["Sn", 0.5024, 0.6447, 0.7594], ["O", 0.6577, 0.8228, 0.6177], ["O", 0.1576, 0.5386, 0.7524], ["O", 0.418, 0.8983, 0.7057], ["Sn", 0.8227, 0.8895, 0.8008], ["O", 0.613, 0.9691, 0.914], ["O", 0.0766, 0.922, 0.6897], ["O", 0.1554, 0.4625, 0.9185], ["O", 0.5148, 0.0105, 0.6168], ["O", 0.6743, 0.8042, 0.7401], ["Sn", 0.0879, 0.7584, 0.8921], ["O", 0.127, 0.5224, 0.8633], ["Si", 0.2564, 0.5771, 0.8405], ["Sn", 0.6162, 0.6587, 0.8354], ["Sn", 0.7462, 0.0334, 0.8754], ["Si", 0.077, 0.506, 0.7816], ["O", 0.2035, 0.4477, 0.6735], ["O", 0.9967, 0.0812, 0.7997], ["O", 0.9112, 0.2152, 0.8523], ["O", 0.3649, 0.9359, 0.8682], ["O", 0.3928, 0.6308, 0.7217], ["Sn", 0.5028, 0.2729, 0.67], ["Sn", 0.5009, 0.2617, 0.9352], ["O", 0.0944, 0.713, 0.7175], ["O", 0.3693, 0.6731, 0.6194], ["O", 0.3218, 0.97, 0.8125], ["O", 0.4738, 0.9684, 0.9644], ["O", 0.1784, 0.4763, 0.8103], ["Si", 0.8468, 0.555, 0.6433], ["O", 0.0793, 0.1601, 0.6723], ["O", 0.1527, 0.8463, 0.9671], ["O", 0.538, 0.6904, 0.6645], ["O", 0.3404, 0.1682, 0.6148], ["O", 0.8325, 0.9374, 0.8998], ["O", 0.1871, 0.2954, 0.8604], ["O", 0.1965, 0.8715, 0.6199], ["O", 0.8504, 0.7178, 0.7143], ["Si", 0.0761, 0.0667, 0.7004], ["O", 0.4356, 0.0877, 0.9118], ["O", 0.3688, 0.43, 0.765], ["O", 0.9456, 0.5002, 0.6232], ["O", 0.6232, 0.5415, 0.8693], ["O", 0.4957, 0.5085, 0.9639], ["Si", 0.2715, 0.8651, 0.8396], ["O", 0.0403, 0.6255, 0.7938], ["Sn", 0.0268, 0.2566, 0.818], ["Si", 0.4781, 0.1037, 0.8777], ["Si", 0.723, 0.5339, 0.8972], ["O", 0.925, 0.9977, 0.7192], ["O", 0.0327, 0.8634, 0.919], ["Si", 0.6482, 0.1558, 0.6315], ["O", 0.306, 0.0778, 0.6628], ["O", 0.6739, 0.8482, 0.9642], ["O", 0.1587, 0.3175, 0.6218], ["O", 0.4673, 0.1857, 0.7112], ["O", 0.4014, 0.7713, 0.7674], ["O", 0.9465, 0.3318, 0.7862], ["O", 0.6809, 0.6147, 0.9218], ["Si", 0.4749, 0.0452, 0.7237], ["Sn", 0.2756, 0.7296, 0.7302], ["O", 0.4946, 0.4387, 0.8209], ["Sn", 0.4058, 0.5289, 0.688], ["Sn", 0.7318, 0.27, 0.7694], ["O", 0.3628, 0.3513, 0.6604], ["O", 0.5039, 0.4375, 0.7078], ["O", 0.6964, 0.455, 0.6603], ["O", 0.2298, 0.7452, 0.9159]]}, "structure_after_r2scan": {"lattice_angstrom": [[9.228, 5.328, 0.0], [-9.228, 5.328, 0.0], [0.0, 0.0, 46.904]], "sites_fractional": [["Si", 0.9876, 0.4991, 0.5889], ["Si", 0.171, 0.8359, 0.5849], ["Si", 0.0117, 0.0003, 0.5866], ["Si", 0.1678, 0.3312, 0.5866], ["Si", 0.3366, 0.6663, 0.5849], ["Si", 0.337, 0.1691, 0.581], ["Si", 0.502, 0.5039, 0.5833], ["Si", 0.6691, 0.8341, 0.5829], ["Si", 0.5007, 0.9973, 0.5817], ["Si", 0.663, 0.3258, 0.582], ["Si", 0.8299, 0.6634, 0.5844], ["Si", 0.8313, 0.1646, 0.5851], ["C", 0.1644, 0.6636, 0.5744], ["C", 0.3347, 0.9995, 0.5694], ["C", 0.1674, 0.1681, 0.5706], ["C", 0.3309, 0.4973, 0.5713], ["C", 0.5002, 0.8313, 0.5697], ["C", 0.5022, 0.337, 0.5703], ["C", 0.6687, 0.668, 0.5698], ["C", 0.8407, 0.0015, 0.5731], ["C", 0.6683, 0.1634, 0.5687], ["C", 0.8296, 0.4972, 0.5709], ["C", 0.0006, 0.8307, 0.5719], ["C", 0.9999, 0.3355, 0.5746], ["Si", 0.1656, 0.6654, 0.5319], ["Si", 0.3332, 0.9993, 0.5299], ["Si", 0.1659, 0.167, 0.5306], ["Si", 0.3322, 0.499, 0.5309], ["Si", 0.4997, 0.8326, 0.5301], ["Si", 0.5006, 0.3347, 0.5301], ["Si", 0.6671, 0.6668, 0.5302], ["Si", 0.8354, 0.0005, 0.5314], ["Si", 0.6673, 0.166, 0.5297], ["Si", 0.8331, 0.4995, 0.5307], ["Si", 0.9999, 0.8331, 0.5312], ["Si", 0.0001, 0.3344, 0.5321], ["C", 0.1667, 0.5, 0.5173], ["C", 0.3333, 0.8333, 0.5173], ["C", 0.1667, 1.0, 0.5173], ["C", 0.3333, 0.3333, 0.5173], ["C", 0.5, 0.6667, 0.5173], ["C", 0.5, 0.1667, 0.5173], ["C", 0.6667, 0.5, 0.5173], ["C", 0.8333, 0.8333, 0.5173], ["C", 0.6667, 1.0, 0.5173], ["C", 0.8333, 0.3333, 0.5173], ["C", 0.0, 0.6667, 0.5173], ["C", 0.0, 0.1667, 0.5173], ["Si", 0.1667, 0.5, 0.4769], ["Si", 0.3333, 0.8333, 0.4769], ["Si", 0.1667, 1.0, 0.4769], ["Si", 0.3333, 0.3333, 0.4769], ["Si", 0.5, 0.6667, 0.4769], ["Si", 0.5, 0.1667, 0.4769], ["Si", 0.6667, 0.5, 0.4769], ["Si", 0.8333, 0.8333, 0.4769], ["Si", 0.6667, 1.0, 0.4769], ["Si", 0.8333, 0.3333, 0.4769], ["Si", 0.0, 0.6667, 0.4769], ["Si", 0.0, 0.1667, 0.4769], ["C", 0.1667, 0.6667, 0.4635], ["C", 0.3333, 0.0, 0.4635], ["C", 0.1667, 0.1667, 0.4635], ["C", 0.3333, 0.5, 0.4635], ["C", 0.5, 0.8333, 0.4635], ["C", 0.5, 0.3333, 0.4635], ["C", 0.6667, 0.6667, 0.4635], ["C", 0.8333, 0.0, 0.4635], ["C", 0.6667, 0.1667, 0.4635], ["C", 0.8333, 0.5, 0.4635], ["C", 0.0, 0.8333, 0.4635], ["C", 0.0, 0.3333, 0.4635], ["Si", 0.1667, 0.6667, 0.4232], ["Si", 0.3333, 0.0, 0.4232], ["Si", 0.1667, 0.1667, 0.4232], ["Si", 0.3333, 0.5, 0.4232], ["Si", 0.5, 0.8333, 0.4232], ["Si", 0.5, 0.3333, 0.4232], ["Si", 0.6667, 0.6667, 0.4232], ["Si", 0.8333, 0.0, 0.4232], ["Si", 0.6667, 0.1667, 0.4232], ["Si", 0.8333, 0.5, 0.4232], ["Si", 0.0, 0.8333, 0.4232], ["Si", 0.0, 0.3333, 0.4232], ["C", 1.0, 0.5, 0.4099], ["C", 0.1667, 0.8333, 0.4099], ["C", 0.0, 0.0, 0.4099], ["C", 0.1667, 0.3333, 0.4099], ["C", 0.3333, 0.6667, 0.4099], ["C", 0.3333, 0.1667, 0.4099], ["C", 0.5, 0.5, 0.4099], ["C", 0.6667, 0.8333, 0.4099], ["C", 0.5, 1.0, 0.4099], ["C", 0.6667, 0.3333, 0.4099], ["C", 0.8333, 0.6667, 0.4099], ["C", 0.8333, 0.1667, 0.4099], ["Si", 1.0, 0.5, 0.3695], ["Si", 0.1667, 0.8333, 0.3695], ["Si", 0.0, 0.0, 0.3695], ["Si", 0.1667, 0.3333, 0.3695], ["Si", 0.3333, 0.6667, 0.3695], ["Si", 0.3333, 0.1667, 0.3695], ["Si", 0.5, 0.5, 0.3695], ["Si", 0.6667, 0.8333, 0.3695], ["Si", 0.5, 1.0, 0.3695], ["Si", 0.6667, 0.3333, 0.3695], ["Si", 0.8333, 0.6667, 0.3695], ["Si", 0.8333, 0.1667, 0.3695], ["C", 0.1667, 0.6667, 0.3561], ["C", 0.3333, 0.0, 0.3561], ["C", 0.1667, 0.1667, 0.3561], ["C", 0.3333, 0.5, 0.3561], ["C", 0.5, 0.8333, 0.3561], ["C", 0.5, 0.3333, 0.3561], ["C", 0.6667, 0.6667, 0.3561], ["C", 0.8333, 0.0, 0.3561], ["C", 0.6667, 0.1667, 0.3561], ["C", 0.8333, 0.5, 0.3561], ["C", 0.0, 0.8333, 0.3561], ["C", 0.0, 0.3333, 0.3561], ["H", 0.1667, 0.6667, 0.3333], ["H", 0.3333, 0.0, 0.3333], ["H", 0.1667, 0.1667, 0.3333], ["H", 0.3333, 0.5, 0.3333], ["H", 0.5, 0.8333, 0.3333], ["H", 0.5, 0.3333, 0.3333], ["H", 0.6667, 0.6667, 0.3333], ["H", 0.8333, 0.0, 0.3333], ["H", 0.6667, 0.1667, 0.3333], ["H", 0.8333, 0.5, 0.3333], ["H", 0.0, 0.8333, 0.3333], ["H", 0.0, 0.3333, 0.3333], ["Si", 0.0001, 0.499, 0.0006], ["Si", 0.1668, 0.8366, 0.0018], ["Si", 0.9976, 0.9983, 0.001], ["Si", 0.166, 0.3341, 0.0012], ["Si", 0.3298, 0.6643, 0.0015], ["Si", 0.3362, 0.169, 0.9985], ["Si", 0.5011, 0.5024, 0.9998], ["Si", 0.6675, 0.8352, 0.9992], ["Si", 0.4953, 0.9942, 0.9989], ["Si", 0.6637, 0.3308, 0.9989], ["Si", 0.8375, 0.6689, 0.0003], ["Si", 0.8341, 0.1653, 0.0001], ["C", 0.1656, 0.6679, 0.014], ["C", 0.3347, 0.0024, 0.0133], ["C", 0.1666, 0.1662, 0.0121], ["C", 0.3341, 0.5002, 0.0139], ["C", 0.4985, 0.8303, 0.0129], ["C", 0.5, 0.3353, 0.013], ["C", 0.6687, 0.6683, 0.0124], ["C", 0.8329, 0.9991, 0.0138], ["C", 0.6645, 0.1637, 0.0122], ["C", 0.8324, 0.4986, 0.0123], ["C", 0.0001, 0.8348, 0.015], ["C", 0.9988, 0.3326, 0.0142], ["Si", 0.1664, 0.6669, 0.054], ["Si", 0.3341, 0.001, 0.0535], ["Si", 0.1667, 0.1663, 0.0533], ["Si", 0.3338, 0.5001, 0.0539], ["Si", 0.4997, 0.8327, 0.0535], ["Si", 0.4999, 0.3335, 0.0533], ["Si", 0.6671, 0.667, 0.0532], ["Si", 0.8331, 0.9995, 0.0537], ["Si", 0.6659, 0.1659, 0.0529], ["Si", 0.833, 0.4994, 0.0532], ["Si", 0.9998, 0.8337, 0.0544], ["Si", 0.9993, 0.333, 0.0539], ["C", 0.1667, 0.5, 0.067], ["C", 0.3333, 0.8333, 0.067], ["C", 0.1667, 1.0, 0.067], ["C", 0.3333, 0.3333, 0.067], ["C", 0.5, 0.6667, 0.067], ["C", 0.5, 0.1667, 0.067], ["C", 0.6667, 0.5, 0.067], ["C", 0.8333, 0.8333, 0.067], ["C", 0.6667, 1.0, 0.067], ["C", 0.8333, 0.3333, 0.067], ["C", 0.0, 0.6667, 0.067], ["C", 0.0, 0.1667, 0.067], ["Si", 0.1667, 0.5, 0.1074], ["Si", 0.3333, 0.8333, 0.1074], ["Si", 0.1667, 1.0, 0.1074], ["Si", 0.3333, 0.3333, 0.1074], ["Si", 0.5, 0.6667, 0.1074], ["Si", 0.5, 0.1667, 0.1074], ["Si", 0.6667, 0.5, 0.1074], ["Si", 0.8333, 0.8333, 0.1074], ["Si", 0.6667, 1.0, 0.1074], ["Si", 0.8333, 0.3333, 0.1074], ["Si", 0.0, 0.6667, 0.1074], ["Si", 0.0, 0.1667, 0.1074], ["C", 0.1667, 0.6667, 0.1208], ["C", 0.3333, 0.0, 0.1208], ["C", 0.1667, 0.1667, 0.1208], ["C", 0.3333, 0.5, 0.1208], ["C", 0.5, 0.8333, 0.1208], ["C", 0.5, 0.3333, 0.1208], ["C", 0.6667, 0.6667, 0.1208], ["C", 0.8333, 0.0, 0.1208], ["C", 0.6667, 0.1667, 0.1208], ["C", 0.8333, 0.5, 0.1208], ["C", 0.0, 0.8333, 0.1208], ["C", 0.0, 0.3333, 0.1208], ["Si", 0.1667, 0.6667, 0.1611], ["Si", 0.3333, 0.0, 0.1611], ["Si", 0.1667, 0.1667, 0.1611], ["Si", 0.3333, 0.5, 0.1611], ["Si", 0.5, 0.8333, 0.1611], ["Si", 0.5, 0.3333, 0.1611], ["Si", 0.6667, 0.6667, 0.1611], ["Si", 0.8333, 0.0, 0.1611], ["Si", 0.6667, 0.1667, 0.1611], ["Si", 0.8333, 0.5, 0.1611], ["Si", 0.0, 0.8333, 0.1611], ["Si", 0.0, 0.3333, 0.1611], ["C", 1.0, 0.5, 0.1744], ["C", 0.1667, 0.8333, 0.1744], ["C", 0.0, 0.0, 0.1744], ["C", 0.1667, 0.3333, 0.1744], ["C", 0.3333, 0.6667, 0.1744], ["C", 0.3333, 0.1667, 0.1744], ["C", 0.5, 0.5, 0.1744], ["C", 0.6667, 0.8333, 0.1744], ["C", 0.5, 1.0, 0.1744], ["C", 0.6667, 0.3333, 0.1744], ["C", 0.8333, 0.6667, 0.1744], ["C", 0.8333, 0.1667, 0.1744], ["Si", 1.0, 0.5, 0.2147], ["Si", 0.1667, 0.8333, 0.2147], ["Si", 0.0, 0.0, 0.2147], ["Si", 0.1667, 0.3333, 0.2147], ["Si", 0.3333, 0.6667, 0.2147], ["Si", 0.3333, 0.1667, 0.2147], ["Si", 0.5, 0.5, 0.2147], ["Si", 0.6667, 0.8333, 0.2147], ["Si", 0.5, 1.0, 0.2147], ["Si", 0.6667, 0.3333, 0.2147], ["Si", 0.8333, 0.6667, 0.2147], ["Si", 0.8333, 0.1667, 0.2147], ["C", 0.1667, 0.6667, 0.2282], ["C", 0.3333, 0.0, 0.2282], ["C", 0.1667, 0.1667, 0.2282], ["C", 0.3333, 0.5, 0.2282], ["C", 0.5, 0.8333, 0.2282], ["C", 0.5, 0.3333, 0.2282], ["C", 0.6667, 0.6667, 0.2282], ["C", 0.8333, 0.0, 0.2282], ["C", 0.6667, 0.1667, 0.2282], ["C", 0.8333, 0.5, 0.2282], ["C", 0.0, 0.8333, 0.2282], ["C", 0.0, 0.3333, 0.2282], ["H", 0.1667, 0.6667, 0.251], ["H", 0.3333, 0.0, 0.251], ["H", 0.1667, 0.1667, 0.251], ["H", 0.3333, 0.5, 0.251], ["H", 0.5, 0.8333, 0.251], ["H", 0.5, 0.3333, 0.251], ["H", 0.6667, 0.6667, 0.251], ["H", 0.8333, 0.0, 0.251], ["H", 0.6667, 0.1667, 0.251], ["H", 0.8333, 0.5, 0.251], ["H", 0.0, 0.8333, 0.251], ["H", 0.0, 0.3333, 0.251], ["O", 0.4956, 0.2709, 0.7714], ["O", 0.646, 0.2882, 0.6163], ["O", 0.6967, 0.4212, 0.802], ["Sn", 0.843, 0.6347, 0.7871], ["Si", 0.159, 0.4905, 0.9525], ["Sn", 0.8083, 0.0116, 0.9375], ["O", 0.6456, 0.5716, 0.7708], ["O", 0.4716, 0.6655, 0.9208], ["Sn", 0.4151, 0.376, 0.8707], ["O", 0.8024, 0.1586, 0.62], ["O", 0.3032, 0.7271, 0.8302], ["O", 0.8518, 0.4742, 0.7543], ["Si", 0.9948, 0.7577, 0.6961], ["Si", 0.5367, 0.4233, 0.7903], ["O", 0.8951, 0.5848, 0.8903], ["O", 0.3062, 0.646, 0.9653], ["O", 0.6184, 0.1564, 0.6636], ["Sn", 0.4389, 0.9574, 0.7856], ["O", 0.1949, 0.1727, 0.7227], ["O", 0.3417, 0.1759, 0.9638], ["O", 0.4262, 0.3944, 0.9156], ["O", 0.4434, 0.2169, 0.859], ["O", 0.9469, 0.6581, 0.6681], ["O", 0.8694, 0.6934, 0.9658], ["Si", 0.2139, 0.0185, 0.6326], ["O", 0.6472, 0.1471, 0.7389], ["O", 0.1176, 0.8039, 0.855], ["Si", 0.5238, 0.5583, 0.9316], ["Si", 0.1961, 0.3152, 0.6559], ["Si", 0.8324, 0.8451, 0.7347], ["O", 0.8175, 0.6498, 0.6191], ["O", 0.0596, 0.0088, 0.621], ["O", 0.6375, 0.0975, 0.797], ["O", 0.5077, 0.5299, 0.618], ["O", 0.1701, 0.3571, 0.9665], ["O", 0.8482, 0.1621, 0.9658], ["Sn", 0.4406, 0.8263, 0.934], ["Sn", 0.3892, 0.2904, 0.7369], ["Si", 0.5173, 0.6786, 0.631], ["O", 0.8923, 0.201, 0.9085], ["O", 0.6583, 0.3289, 0.9644], ["O", 0.9865, 0.9751, 0.9647], ["Sn", 0.0671, 0.3379, 0.8881], ["O", 0.7158, 0.8941, 0.8447], ["Si", 0.0094, 0.8383, 0.9528], ["O", 0.6514, 0.3602, 0.905], ["O", 0.4092, 0.5847, 0.8574], ["O", 0.8138, 0.7343, 0.8215], ["O", 0.0232, 0.5003, 0.9658], ["O", 0.6542, 0.1502, 0.8676], ["O", 0.592, 0.7591, 0.7987], ["O", 0.3651, 0.0026, 0.7503], ["O", 0.8861, 0.8388, 0.7686], ["Sn", 0.5033, 0.6517, 0.7592], ["O", 0.6563, 0.82, 0.6176], ["O", 0.1434, 0.5526, 0.7508], ["O", 0.4372, 0.9124, 0.7072], ["Sn", 0.8073, 0.9085, 0.804], ["O", 0.6218, 0.9762, 0.9157], ["O", 0.062, 0.9269, 0.6873], ["O", 0.1591, 0.4766, 0.9192], ["O", 0.5157, 0.0054, 0.6165], ["O", 0.6676, 0.8066, 0.7378], ["Sn", 0.0922, 0.7453, 0.895], ["O", 0.1253, 0.5169, 0.8643], ["Si", 0.2598, 0.5694, 0.8427], ["Sn", 0.6084, 0.6676, 0.8391], ["Sn", 0.7545, 0.0444, 0.8782], ["Si", 0.008, 0.5115, 0.7699], ["O", 0.2149, 0.457, 0.6726], ["O", 0.9746, 0.0974, 0.7982], ["O", 0.9297, 0.2133, 0.8535], ["O", 0.3969, 0.9492, 0.8629], ["O", 0.3805, 0.6252, 0.7228], ["Sn", 0.4988, 0.2548, 0.6649], ["Sn", 0.5026, 0.2514, 0.9356], ["O", 0.1092, 0.7344, 0.7141], ["O", 0.3686, 0.6724, 0.6194], ["O", 0.2916, 0.9469, 0.8111], ["O", 0.4749, 0.9728, 0.9644], ["O", 0.2075, 0.4544, 0.8158], ["Si", 0.8416, 0.5512, 0.6431], ["O", 0.0784, 0.1691, 0.6726], ["O", 0.1519, 0.845, 0.9671], ["O", 0.539, 0.691, 0.6647], ["O", 0.3389, 0.1647, 0.6155], ["O", 0.8358, 0.9369, 0.9006], ["O", 0.2055, 0.2908, 0.8692], ["O", 0.1921, 0.8663, 0.6195], ["O", 0.8601, 0.7285, 0.7176], ["Si", 0.0686, 0.0714, 0.7002], ["O", 0.4323, 0.09, 0.9087], ["O", 0.3898, 0.428, 0.7701], ["O", 0.9433, 0.4992, 0.6234], ["O", 0.6337, 0.5436, 0.8699], ["O", 0.5017, 0.5117, 0.9649], ["Si", 0.2722, 0.8571, 0.8403], ["O", 0.0282, 0.6394, 0.7922], ["Sn", 0.0198, 0.2788, 0.8165], ["Si", 0.4917, 0.1135, 0.8758], ["Si", 0.73, 0.5296, 0.8979], ["O", 0.9226, 0.0044, 0.7201], ["O", 0.0301, 0.8528, 0.9194], ["Si", 0.652, 0.1476, 0.6308], ["O", 0.3006, 0.066, 0.6623], ["O", 0.6672, 0.8469, 0.9643], ["O", 0.169, 0.3197, 0.622], ["O", 0.4689, 0.1939, 0.7088], ["O", 0.4007, 0.7765, 0.7664], ["O", 0.9328, 0.348, 0.7866], ["O", 0.6906, 0.6128, 0.9223], ["Si", 0.4884, 0.0623, 0.7239], ["Sn", 0.281, 0.7409, 0.7292], ["O", 0.493, 0.4593, 0.8214], ["Sn", 0.4121, 0.5332, 0.689], ["Sn", 0.7077, 0.2774, 0.7732], ["O", 0.3663, 0.3462, 0.6641], ["O", 0.5098, 0.4699, 0.7158], ["O", 0.6899, 0.4461, 0.6601], ["O", 0.2595, 0.7622, 0.9136]]}, "definitions": "The barrier for holes is the channel's valence edge less the insulator's, and that for electrons is the insulator's conduction edge less the channel's. By our own rule, the glass's valence edge passes over one filled level for every 20 anions, which in oxides usually puts it 0.2 to 0.7 eV under the highest, and with nitrogen can put it further. Its conduction edge passes over up to as many empty levels that are spread over fewer than ten atoms.", "run_times": ["r²SCAN and HSE06 on the channel's crystal (8 atoms): 8 s on 16 vCPUs (Intel Xeon).", "melt, quench and vibrations of the glass with PET-MAD, 6 runs (114 atoms): 2,376 to 2,597 s each on 4 vCPUs (AMD EPYC).", "r²SCAN relaxation of the glass in the DFT code, 6 runs (114 atoms): 171 to 1,532 s each on 16 vCPUs (AMD EPYC, Intel Xeon).", "levels of the glass in the DFT code, once with HSE06 and twice with dielectric-dependent PBE0, 6 runs (114 atoms): 334 to 746 s each on 16 vCPUs (AMD EPYC, Intel Xeon).", "melt and quench of the insulator on the channel with PET-MAD, 10 runs (288 atoms): 1,012 to 2,187 s each on 16 vCPUs (AMD EPYC, Intel Xeon).", "r²SCAN relaxation of the stack in the DFT code, 10 runs (384 atoms): 265 to 891 s each on 16 vCPUs (AMD EPYC, Intel Xeon)."]}